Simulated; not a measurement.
{"formula": "Ba3Au2P4", "space_group": "C2/m", "property": "electric field gradients and quadrupole couplings", "method": {"name": "r²SCAN+rVV10", "program": "dft", "known_error": "These runs use's own PAW data, which differ from the ground state's."}, "notes": ["The gradients are for atoms at rest. Vzz is the tensor's principal value of largest size. A coupling is the size of eQVzz/h, for the isotope's tabulated quadrupole moment Q (Stone, IAEA, INDC(NDS)-0833, 2021). A site's number counts its element's sites in the structure's order.", "Spin–orbit coupling is left out, which can move the gradients at and beside Au. In our tests it moved some heavy elements' by next to nothing, and Bi's in Bi₂Se₃ by over half."], "caution": "Some of these results are doubtful; see the notes after them.", "structure": {"cell": {"a": 11.79, "b": 4.41, "c": 8.556, "beta": 93.83}, "sites": [["Ba", "2a", 0, 0, 0], ["Ba", "4i", 0.3349, 0, 0.3281], ["Au", "4i", 0.3891, 0, 0.7242], ["P", "4i", 0.0597, 0, 0.3999], ["P", "4i", 0.2759, 0, 0.9558]], "relaxed_in": "r²SCAN+rVV10", "starting_structure": "a calculated one from the Alexandria database"}, "values": {"sites": {"Ba1": {"Vzz_1e21_V_per_m2": -6.93, "asymmetry": 0.14, "isotope": "137Ba", "quadrupole_coupling_size_MHz": 39.5, "highest_NQR_line_MHz": 19.8}, "Ba2": {"Vzz_1e21_V_per_m2": -5.74, "asymmetry": 0.58, "isotope": "137Ba", "quadrupole_coupling_size_MHz": 32.8, "highest_NQR_line_MHz": 17.3}, "Au": {"Vzz_1e21_V_per_m2": 39.1, "asymmetry": 0.15, "Vzz_axis": "at 88° to its shortest bond (to P)", "isotope": "197Au", "quadrupole_coupling_size_MHz": 517, "highest_NQR_line_MHz": 260}, "P1": {"Vzz_1e21_V_per_m2": -9.33, "asymmetry": 0.82}, "P2": {"Vzz_1e21_V_per_m2": -9.75, "asymmetry": 0.95}}}, "ground_state": {"method": "r²SCAN+rVV10", "program": "dft", "energy_above_hull_meV_per_atom": 88, "magnetic_order": "none"}, "notes_on_the_results": {"notes": ["By Löwdin's projections in the DFT code, Au's d orbitals hold 9.61 electrons, and dxy + dx²−y² − (dxz + dyz)/2 − dz² is −0.05, with z along the axis of Vzz. These counts move charge from anions to cations, so they compare only between sites with like neighbours, and to about 0.03 electron. A positive imbalance makes Vzz more positive, but uneven p orbitals, which aren't counted, often outweigh it.", "The gradient at Au is less sure than the known error says. Those of linear gold(I) were 11 to 38% too small, and those of square-planar gold(III) up to 1.9 mm/s off, most of all where the measured one is near zero.", "At Ba1, Ba2, P1 and P2, a coarser mesh of k-points may change the gradient by up to a quarter, or by 0.04 × 10²¹ V/m² where it is small.", "Where the asymmetry is near 1, Vzz's sign and axis say little."]}, "run_times": {"this_property": ["r²SCAN+rVV10 single point with electric field gradients (9 atoms, 1,920 k-points): 46 s on 16 vCPUs (Intel Xeon).", "r²SCAN+rVV10 single point with electric field gradients on a coarser k-mesh as a check (9 atoms, 810 k-points): 63 s on 4 vCPUs (Intel Xeon).", "r²SCAN+rVV10 single point (9 atoms, 432 k-points): 17 s on 16 vCPUs (Intel Xeon).", "Together these used 21 vCPU-minutes."]}}